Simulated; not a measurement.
{"formula": "Ir2HfAl", "space_group": "P4/mmm", "property": "relaxed structure and formation energy", "method": {"name": "r²SCAN", "program": "our DFT code", "known_error": "On alloys and other crystals with few anions or none in our tests, it missed measured formation enthalpies by 0.05 eV per atom and volumes by 1.5% on average. Its competing phases and elements may have used any of our builds. Put on one zero, their energies agreed within 0.13 meV per atom in nine of ten, but about one magnetic run in fifty ended in another state."}, "notes": ["A learned potential took the relaxation's first steps, and DFT finished it. No distortion of lower symmetry was looked for, except any that an order of spins or orbitals brings, so the crystal may be unstable against one.", "The values with spin–orbit coupling rest on a further run, with no atom moved. All the others leave it out. In our tests on six compounds, our DFT code and VASP differed by 0.01 eV per atom on average in the coupling's effect on the formation energy.", "The hull is built from a list of measured and predicted phases of these elements, in the same method. Most of those were relaxed by a learned potential and then loosely by DFT, which in a few left the potential's cell as it was.", "In our tests the cohesive energies of 22 transition metals missed by 0.4 eV per atom on average, and a compound carries its elements' errors in proportion.", "The states at the Fermi level are averaged over about 0.1 eV.", "The formation energy is relative to fcc Ir, hcp Hf and fcc Al."], "structure": {"cell": {"a": 4.211, "c": 3.508}, "sites": [["Ir", "2e", 0, 0.5, 0.5], ["Hf", "1a", 0, 0, 0], ["Al", "1c", 0.5, 0.5, 0]], "relaxed_in": "r²SCAN", "before_relaxation": {"source": "a calculated one from the Alexandria database", "space_group": "P4/mmm", "cell": {"a": 4.225, "c": 3.542}, "sites": [["Ir", "2e", 0, 0.5, 0.5], ["Hf", "1a", 0, 0, 0], ["Al", "1c", 0.5, 0.5, 0]]}}, "values": {"formation_energy_eV_per_atom": -1.015, "energy_above_hull_meV_per_atom": 52, "cohesive_energy_eV_per_atom": 7.07, "band_gap_eV": 0.0, "states_at_fermi_level_per_eV_per_atom": 0.24, "unenhanced_sommerfeld_coefficient_mJ_per_K2_per_mol_of_atoms": 0.57, "density_g_per_cm3": 15.75, "volume_Å3_per_atom": 15.55, "magnetic_order": "none", "formation_energy_with_spin_orbit_eV_per_atom": -1.0, "band_gap_with_spin_orbit_eV": 0.0, "states_at_fermi_level_with_spin_orbit_per_eV_per_atom": 0.24, "dimensions_of_bonding": 3, "is_polar": false, "nearest_neighbours_Å": {"Ir–Al": 2.74, "Ir–Hf": 2.74}, "neighbours": {"Ir": "4 Hf at 2.74 Å, 4 Al at 2.74 Å and 4 Ir at 2.98 Å [cuboctahedron]", "Hf": "8 Ir at 2.74 Å, 4 Al at 2.98 Å and 2 Hf at 3.51 Å", "Al": "8 Ir at 2.74 Å and 4 Hf at 2.98 Å [cuboctahedron]"}, "shortest_distances_of_other_pairs_Å": {"Al–Al": 3.51}, "lowest_mixture_of_other_formulas": [{"formula": "HfIr5Al4", "space_group": "P4/mmm", "share_of_atoms": 0.625, "formation_energy_eV_per_atom": -1.054, "structure_is_from": "Alexandria"}, {"formula": "HfIr", "space_group": "Cmcm", "share_of_atoms": 0.375, "formation_energy_eV_per_atom": -1.053, "structure_is_by_analogy": true}], "energy_above_that_mixture_meV_per_atom": 39}, "notes_on_the_results": {"notes": ["The crystal lies 52 meV per atom above another structure of this formula, one from OQMD in space group I4/mmm. That structure has a formation energy of −1.067 eV per atom and 15.6 Å³ per atom, and is listed with 4 atoms in its primitive cell. On its own mesh of k-points, that structure's gap is zero in r²SCAN.", "No lower state came from starting with parallel spins."]}, "run_times": {"relaxation_and_ground_state": ["The learned potential PET-MAD, first guess at the structure, which DFT may not use (4 atoms): 20 s on 4 vCPUs (AMD EPYC).", "Our DFT code, r²SCAN single point, 4 runs (4 atoms): from 6 s (490 k-points, light settings) to 12 s (490 k-points, spin-polarised, light settings) on 4 vCPUs (Intel Xeon), summing to 34 s.", "Our DFT code, r²SCAN relaxation (4 atoms, 588 k-points, 5 steps): 12 s on 4 vCPUs (Intel Xeon).", "Our DFT code, r²SCAN relaxation (4 atoms, 3,146 k-points, 4 steps): 7 s on 16 vCPUs (Intel Xeon).", "Our DFT code, r²SCAN single point with band energies (4 atoms, 686 k-points, bands at 312 k-points): 13 s on 4 vCPUs (Intel Xeon).", "Our DFT code, r²SCAN single point with density of states (4 atoms, 2,304 k-points): 17 s on 4 vCPUs (Intel Xeon).", "Our DFT code, r²SCAN+SOC single point with density of states (4 atoms, 2,304 k-points): 21 s on 16 vCPUs (Intel Xeon).", "Together these used 14 vCPU-minutes."]}}